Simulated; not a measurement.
{"formula": "ErCuP2", "space_group": "Pnma", "property": "relaxed structure and formation energy", "method": {"name": "r²SCAN", "program": "our DFT code", "known_error": "On compounds of trivalent lanthanides with 4f in the core in our tests, it missed measured volumes by 1.5% and five formation enthalpies by 0.1 eV per atom on average. Its competing phases and elements may have used any of our builds. Put on one zero, their energies agreed within 0.13 meV per atom in nine of ten, but about one magnetic run in fifty ended in another state."}, "notes": ["A learned potential took the relaxation's first steps, and DFT finished it. No distortion of lower symmetry was looked for, except any that an order of spins or orbitals brings, so the crystal may be unstable against one.", "The hull is built from a list of measured and predicted phases of these elements, in the same method. Most of those were relaxed by a learned potential and then loosely by DFT, which in a few left the potential's cell as it was.", "The states at the Fermi level are averaged over about 0.1 eV.", "A label such as P1 counts that element's sites, in the structure's order.", "Er is calculated as trivalent, with its 4f electrons held in the core, so their moment and levels are left out. Its PAW file is pslibrary's, regenerated with an added f projector that was set by agreement with VASP.", "Holding 4f in the core leaves false steps in formation energy from one lanthanide to the next. The energy above the hull mostly cancels these steps. A frozen 4f shell overstates the lanthanides' contraction."], "structure": {"cell": {"a": 19.309, "b": 3.689, "c": 3.72}, "sites": [["Er", "4c", 0.1171, 0.25, 0.2187], ["Cu", "4c", 0.2501, 0.25, 0.7187], ["P", "4c", 0.0017, 0.25, 0.693], ["P", "4c", 0.3282, 0.25, 0.219]], "relaxed_in": "r²SCAN", "before_relaxation": {"source": "a calculated one from the Materials Project", "space_group": "Pnma", "cell": {"a": 19.319, "b": 3.686, "c": 3.712}, "sites": [["Er", "4c", 0.1166, 0.25, 0.2219], ["Cu", "4c", 0.25, 0.25, 0.7229], ["P", "4c", 0.0015, 0.25, 0.696], ["P", "4c", 0.3281, 0.25, 0.2222]]}}, "values": {"formation_energy_eV_per_atom": -1.004, "energy_above_hull_meV_per_atom": 12, "band_gap_eV": 0.0, "states_at_fermi_level_per_eV_per_atom": 0.12, "unenhanced_sommerfeld_coefficient_mJ_per_K2_per_mol_of_atoms": 0.29, "density_g_per_cm3": 7.34, "volume_Å3_per_atom": 16.56, "magnetic_order_without_4f_moments": "none", "dimensions_of_bonding": 3, "is_polar": false, "nearest_neighbours_Å": {"P–P": 2.34, "Cu–P": 2.39, "Er–P": 2.82}, "neighbours": {"Er": "8 P at 2.82 to 2.96 Å and 4 Cu (2 at 3.16 and 2 at 3.17 Å)", "Cu": "4 P (3 at 2.39 and 1 at 2.40 Å), 4 Cu at 2.62 Å and 4 Er (2 at 3.16 and 2 at 3.17 Å) [CuP₄ tetrahedron, angles 101 to 114°]", "P1": "2 P at 2.34 Å (104° apart) and 4 Er (1 at 2.84 and 3 at 2.96 Å)", "P2": "4 Cu (3 at 2.39 and 1 at 2.40 Å) and 4 Er (2 at 2.82 and 2 at 2.83 Å)"}, "shortest_distances_of_other_pairs_Å": {"Er–Er": 3.69}, "lowest_mixture_of_other_formulas": [{"formula": "ErCu2P2", "space_group": "P-3m1", "share_of_atoms": 0.417, "formation_energy_eV_per_atom": -0.842, "structure_is_from": "Alexandria"}, {"formula": "ErP", "space_group": "Fm-3m", "share_of_atoms": 0.333, "formation_energy_eV_per_atom": -1.871, "structure_is_from": "the Materials Project"}, {"formula": "CuP2", "space_group": "P2_1/c", "share_of_atoms": 0.25, "formation_energy_eV_per_atom": -0.169, "structure_is_from": "the Materials Project"}], "energy_above_that_mixture_meV_per_atom": 12}, "notes_on_the_results": {"notes": ["Through its 8 P, Er shares faces with 4 Er, edges with 4 Er and 4 Cu, and corners with 4 Er and 8 Cu. Through its 4 P, Cu shares edges with 4 Er and 4 Cu, and corners with 8 Er and 4 Cu (Cu–P–Cu 101 to 102°).", "The formation energy is relative to hcp Er (taken without spin, though weak 5d moments would lower that metal by about 20 meV per atom in r²SCAN with 4f frozen), fcc Cu and black P (measured enthalpies usually start from red P or else from white P, which lies higher).", "Only estimates put some other structures of this formula higher, so one may still be lower. They rest partly on a stored DFT result in VASP's r²SCAN, shifted by a fit to the scale of our DFT code's r²SCAN, and partly on a structure that a learned potential relaxed, and DFT didn't. The nearest are in space groups P4/nmm and I4/mmm, and are estimated to lie about 15 and 20 meV per atom higher.", "The relaxed crystal is itself among the listed phases, one from the Materials Project, and the Materials Project or the COD lists a sample in its space group.", "No lower state came from starting with parallel spins.", "Its electrons could fill whole bands, but these overlap the next by at least 0.94 eV."]}, "run_times": {"relaxation_and_ground_state": ["Our DFT code, r²SCAN single point, 2 runs (16 atoms): 17 s (128 k-points, light settings) and 18 s (36 k-points, spin-polarised) on 4 vCPUs (AMD EPYC).", "Our DFT code, r²SCAN single point, 3 runs (16 atoms): from 10 s (128 k-points, spin-polarised, light settings) to 12 s (352 k-points) on 16 vCPUs (AMD EPYC), summing to 33 s.", "Our DFT code, r²SCAN relaxation (16 atoms, 180 k-points, 6 steps): 20 s on 16 vCPUs (AMD EPYC).", "Our DFT code, r²SCAN single point with band energies (16 atoms, 162 k-points, bands at 190 k-points): 23 s on 16 vCPUs (AMD EPYC).", "Together these used 23 vCPU-minutes."]}}